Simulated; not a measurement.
{"formula": "In2VBr6", "space_group": "R3", "property": "band gap", "method": {"name": "HSE06, without phonons or spin–orbit coupling", "program": "dft", "known_error": "In our tests on 44 magnetic insulators of 3d metals, HSE06 missed the measured gap, mostly an edge of absorption, by 0.7 eV on average, and was usually too wide."}, "notes": ["Whether the gap is direct is judged in the zone of the magnetic cell, which is twice as large as the crystal's primitive cell and folds its bands.", "Excitations within a partly filled d shell can absorb light far below this gap.", "HSE06 with spin–orbit coupling isn't set up here for magnets.", "Spin–orbit coupling, which is left out, may change this gap.", "The remaining notes are on the crystal's structure and ground state.", "r²SCAN+U+rVV10 can choose the wrong magnetic order, or give one to a crystal that really has none."], "values": {"band_gap_eV": 2.65, "gap_type": "indirect, but nearly direct", "least_direct_gap_eV": 2.68, "band_gap_with_spin_orbit_eV": null, "sizes_of_the_largest_moments_within_atomic_spheres_μB": {"V": 2.57}}, "structure": {"cell": {"a": 6.697, "c": 23.598}, "sites": [["In", "3a", 0, 0, 0], ["In", "3a", 0, 0, 0.1682], ["V", "3a", 0, 0, 0.3345], ["Br", "9b", 0.0117, 0.3389, 0.9364], ["Br", "9b", 0.0131, 0.6744, 0.0648]], "relaxed_in": "r²SCAN+U+rVV10 (U = 1 eV on V)", "starting_structure": "a calculated one from the Alexandria database"}, "ground_state": {"method": "r²SCAN+U+rVV10", "program": "dft", "energy_above_hull_meV_per_atom": 50, "band_gap_eV": 1.99, "magnetic_order": "antiferromagnetic"}, "run_times": {"this_property": ["HSE06 single point with band energies (18 atoms, 18 k-points, bands at 7 k-points, spin-polarised): 69 s on 32 vCPUs (AMD EPYC)."]}}